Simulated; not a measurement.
{"step": "Mo(CH2CHCH2)* + O* → Mo(CH2CCH2)* + OH*", "face": "Mo(321)", "about": "Part of a network of reactions for the thermal atomic layer deposition of Mo on itself. The slab was cut from the crystal at rev-vdW-DF2's lattice (a = 3.149 Å), and is 8.2 Å thick, with its lowest 45% of atoms held. It has narrow (110) terraces, between close-packed steps. In rev-vdW-DF2's tests of this slab with Cl, CO and an adatom, a finer k-mesh than the energies' moved an energy of adsorption by up to 0.02 eV (0.9%), a wider cell (where the site was the same) by 0.010 eV (0.5%), and more held layers by 0.007 eV (0.4%), where the percentages are of those energies' mean size.", "method": "Plane-wave PAW DFT in our DFT code. rev-vdW-DF2 made the structures and vibrations, from starts that learned potentials proposed, and r²SCAN+rVV10, optB88-vdW and RPBE are single points on those structures. optB88-vdW is close kin to rev-vdW-DF2, so their agreement shows little, and RPBE has no dispersion, so it binds large fragments too weakly. A star marks what is adsorbed. Each fragment is alone in its cell on a clean face, where a film that grows is crowded and rough. Energies are electronic, with no zero-point energy unless they say so. The slab is Mo66, with its lowest 30 atoms held, in a cell of 1.11 nm² by 25 Å, with a dipole correction. Its k-mesh is 2×2 shifted for structures and 3×3 for energies, which are extrapolated from a Gaussian smearing of 0.2 eV. Each energy had a search for lower electronic states. rev-vdW-DF2's also tested for a magnet, and the other methods have spin only where it found one. Wavenumbers are with the slab held still, so by the reduced mass the stretch of a bond to one of its atoms is too low, by up to about half where that atom is much the lighter. Reactants and products are each at their lowest found, and apart, from runs that aren't among those timed here. Atoms count as bonded within 1.22 times the sum of their covalent radii plus 0.1 Å, and hollows of different stacking aren't told apart.", "search": "The learned potential PET-MAD began 18 scans and 40 guesses with the bonds half made, and refined the lowest, which it also tried at 24 other places. Another learned potential climbed from 32 copies of the lowest tops. DFT tried 4 of the lowest paths, and a lower one may exist. Moves between sites and conformers are taken to be faster than the step. One calculator jumped between all these structures, which is the likely cause of any warning on its trajectory's energy.", "known_errors": ["Against 15 barriers of small molecules on Ru, Rh, Ir and NiAl, derived from measurements (three are those of functionals that match molecular beams, one of them RPBE), the mean absolute error was 0.41 eV (46% of the mean size) in rev-vdW-DF2, 0.50 (55%) in r²SCAN+rVV10, 0.35 (39%) in optB88-vdW and 0.16 (18%) in RPBE. On average rev-vdW-DF2 put the 7 from the gas 0.56 eV (77%) too low, the 5 splittings on the surface 0.29 eV (31%) too low and the 3 recombinations 0.28 eV (22%) too high. In rev-vdW-DF2, 29 differences between them of over 0.2 eV (0.87 on average) were 58% off, and 86% had the right sign. So rev-vdW-DF2 missed our pass mark (0.2 eV and 25%, with differences under 50% off and 85% right in sign). RPBE met it. Trends between faces are barely tested. No measured case had a halogen, a precursor or a large ligand, or was on Mo or a silicide.", "In all 26 whole reactions that were checked against tabulated enthalpies (of metal halides, carbonyls and RuO₄), all four methods put the way from the gaseous precursor to the film too far uphill, by a mean 1.6 to 1.9 eV a molecule (47% to 57% of the mean size). Their spread doesn't show this error, and how it's shared among the steps is unknown.", "A random 162 steps were searched again on PET-MAD alone, about three times as hard and from another seed. In rev-vdW-DF2 its top was over 0.1 eV lower (about 14% of a typical barrier) in 24, and that much higher in 11. Only 10 of the lower ones were converged saddles that lead to the products, and those were at most 0.5 eV lower.", "As a test of the program alone, VASP made r²SCAN+rVV10 single points on the same structures for 1099 steps of smaller fragments without spin. Its barriers differed from our DFT code's by a mean 0.004 eV (0.6% of their mean size), and by at most 0.03."], "outcome": "The top is a saddle that was converged on DFT's forces, with a negative curvature along its mode. DFT relaxations from its two sides gave the structures before and after it. Those could stop at 0.05 eV/Å, so either may be a shelf and no true minimum.", "top_above_the_reactants_eV": {"rev-vdW-DF2": 1.55, "r²SCAN+rVV10": 1.71, "optB88-vdW": 1.59, "RPBE": 1.65, "range": "0.16 eV, 10% of their mean size (0.16 eV without RPBE)"}, "reaction_energy_eV": {"rev-vdW-DF2": 0.63, "r²SCAN+rVV10": 0.66, "optB88-vdW": 0.66, "RPBE": 0.66, "range": "0.03 eV, 5% of their mean size (0.03 eV without RPBE)", "signs": "agree"}, "rates": {"about": "By transition-state theory, at kT/h over the highest in free energy of the top and the two sides, with no tunnelling, diffusion or count of equivalent paths. Where two fragments meet, a constant is per site, and is to be multiplied by both coverages. The adsorbate's atoms vibrate harmonically on a rigid slab, with imaginary modes and those under 50 cm⁻¹ raised to that, which understates the entropy of what is loosely bound.", "°C": [200, 300, 400], "forward": {"rev-vdW-DF2_zero_point_change_to_the_top_eV": -0.16, "rev-vdW-DF2_prefactor_over_the_top_at_300_°C_per_s": "7.0e+12", "log10_rate_constant_per_s": {"rev-vdW-DF2": [-2.0, 0.6, 2.5], "r²SCAN+rVV10": [-3.7, -0.8, 1.3], "optB88-vdW": [-2.4, 0.3, 2.2], "RPBE": [-3.1, -0.3, 1.7], "range": [1.7, 1.4, 1.2], "range_without_RPBE": [1.7, 1.4, 1.2]}}, "backward": {"rev-vdW-DF2_zero_point_change_to_the_top_eV": -0.1, "rev-vdW-DF2_prefactor_over_the_top_at_300_°C_per_s": "3.2e+12", "log10_rate_constant_per_s": {"rev-vdW-DF2": [3.7, 5.3, 6.3], "r²SCAN+rVV10": [2.4, 4.2, 5.4], "optB88-vdW": [3.6, 5.2, 6.3], "RPBE": [3.0, 4.6, 5.8], "range": [1.3, 1.1, 0.9], "range_without_RPBE": [1.3, 1.1, 0.9]}}}, "in_rev-vdW-DF2": {"apart": {"Mo(CH2CHCH2)*": "Mo to 6 Mo; C to 2 Mo (×2); C to 1 Mo", "O*": "O to 3 Mo", "Mo(CH2CCH2)*": "Mo to 6 Mo; C to 2 Mo; H to 1 Mo; C to 3 Mo; C to 1 Mo", "OH*": "O to 2 Mo"}, "along_the_path": {"before": {"eV_against_the_top_on_the_structures_mesh": -0.91, "parting_C5–H6_Å": 1.1, "forming_H6–O10_Å": 2.33, "bonded": "Mo to 6 Mo; C to 2 Mo; C to 1 Mo; O to 2 Mo"}, "top": {"eV_against_the_top_on_the_structures_mesh": 0.0, "parting_C5–H6_Å": 1.46, "forming_H6–O10_Å": 1.23, "bonded": "Mo to 6 Mo; C to 2 Mo; C to 1 Mo; O to 2 Mo"}, "after": {"eV_against_the_top_on_the_structures_mesh": -0.52, "parting_C5–H6_Å": 2.83, "forming_H6–O10_Å": 0.98, "bonded": "Mo to 6 Mo; C to 3 Mo; C to 1 Mo; O to 2 Mo"}}, "at_the_top": {"bonds_to_the_slab_Å": {"Mo1–Mo(s)": [2.5, 2.58, 2.78, 2.81, 3.05, 3.05], "C2–Mo(s)": [2.3, 2.39], "C5–Mo(s)": [2.1], "O10–Mo(s)": [2.04, 2.05]}, "own_bonds_Å": {"Mo1–C5": 2.36, "C2–C5": 1.48, "Mo1–C7": 2.21, "C5–C7": 1.44, "H6–O10": 1.23}, "bader_charge_e": -1.42, "bader_charges_e": {"Mo1": 0.31, "C2": -0.39, "C5": -0.49, "C7": -0.26, "O10": -1.1}, "work_function_eV": {"clean": 4.45, "with_it": 4.43}, "d_band_centre_of_the_bonded_atoms_when_clean_eV": -0.19, "largest_move_of_a_slab_atom_Å": 0.21, "wavenumbers_cm-1": "1441i 101 125 135 185 201 261 281 315 378 394 460 509 536 568 612 791 848 930 976 1050 1117 1223 1268 1305 1387 2682 2820 2959 3035", "structure_Å": "Mo1 0.00 0.00 0.78; C2 -1.60 2.84 1.08; H3 -2.49 2.21 1.25; H4 -1.76 3.86 1.53; C5 -0.32 2.22 1.51; H6 0.87 3.07 1.53; C7 -0.08 1.29 2.57; H8 -0.88 1.08 3.29; H9 0.93 1.27 3.01; O10 1.85 3.81 1.51; Mo(s) -0.93 0.13 -1.54; Mo(s) 1.11 -1.78 -1.43; Mo(s) 2.05 0.60 -0.67; Mo(s) -0.03 2.47 -0.56; Mo(s) -2.87 -0.72 0.03; Mo(s) -0.92 -2.51 0.03; Mo(s) -1.87 4.44 -0.68; Mo(s) 3.05 2.98 0.07; Mo(s) 1.09 5.02 0.06"}}, "run_times": ["a search for a fragment's poses with the learned potential PET-MAD (75 atoms): 855 s on 16 vCPUs (Intel Xeon).", "a search for a step's saddles with the learned potential PET-MAD (76 atoms): 639 s on 16 vCPUs (AMD EPYC).", "rev-vdW-DF2 search for a saddle and its ends in our DFT code, with the learned potential PET-MAD choosing the steps, 2 runs (76 atoms): 393 to 833 s each on 16 vCPUs (AMD EPYC).", "rev-vdW-DF2 relaxation of a slab in our DFT code (66 atoms): 29 s on 16 vCPUs (AMD EPYC).", "rev-vdW-DF2 single point on a slab in our DFT code, with a search for lower electronic states, 3 runs (66 to 76 atoms): 16 to 375 s each on 16 vCPUs (AMD EPYC).", "r²SCAN+rVV10 single point on a slab in our DFT code, with a search for lower electronic states, 2 runs (66 to 76 atoms): 117 to 145 s each on 16 vCPUs (AMD EPYC).", "optB88-vdW single point on a slab in our DFT code, with a search for lower electronic states, 2 runs (66 to 76 atoms): 36 to 191 s each on 16 vCPUs (AMD EPYC, Intel Xeon).", "RPBE single point on a slab in our DFT code, with a search for lower electronic states, 2 runs (66 to 76 atoms): 34 to 111 s each on 16 vCPUs (AMD EPYC).", "searches for saddles and their ends with a learned potential, and not DFT (76 atoms): 21 s on one shared H100.", "rev-vdW-DF2 force constants of an adsorbate by finite differences in our DFT code, 2 runs (76 atoms): 1,036 to 1,964 s each on 16 vCPUs (Intel Xeon)."]}